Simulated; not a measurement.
{"material": "amorphous SiO₂/largely crystalline HfO₂ with an oxide layer of 50% Pr and 50% W", "family": "dipole layers between amorphous silica and largely crystalline hafnia", "design": {"dopant": "Pr", "codopant": "W", "share": 50}, "added_cations_1e14_per_cm2": {"Pr": 3.63, "W": 3.63}, "method": "Learned potentials made this structure. NEP89 quenched the two films, and PET-MAD relaxed them, and then, with every mass set to 25 u, melted the middle of the stack at 5000 K, held it at 3200 K for 4.5 ps, cooled it to 1400 K in 9 ps and then to 100 K, and relaxed it. r²SCAN in our DFT code at 500 eV (PAW, Γ point, dipole correction) then relaxed it for up to 12 steps, towards 0.12 eV/Å. Atoms tagged 0 stayed where the potentials put them, and those tagged 2 moved as one body. The undoped stacks' and crystalline oxides' values were calculated beforehand in our DFT code, with the same PAW files. A threshold shift is the vacuum step of a blank, which is the same stack with a layer of HfO₂, less this stack's. The learned potential is poor for open 4f shells, so it melted La in place of Pr, and only the DFT relaxation tells the two apart. There Pr is trivalent, with its 4f electrons held in the core, so their levels are left out of the gap.", "check_against_measurements": {"summary": "This method missed its check against measured shifts twice. At first, against the stack with no layer, only three of La, Al, Y, Mg and Sc had the right sign, where four were asked. The blank was brought in after that, and Ti, Ta, Sr and three lanthanides were tried, the last with Y standing in for them in the melt. Differences between layers were then 0.32 V off (root mean square), where 0.25 was allowed and predicting no change gives 0.44. Against the blank, ten of the 11 shifts were too negative, and two of the three measured as positive weren't reproduced. The most negative shift was about twice the largest reported for it, and for the four new elements with negative measured shifts, differences were no better than predicting none. So the check supports a large change's direction, and not its size. Most measured doses are unknown, and two values are inferred from abstracts. The other elements, and the gap, thickness and energy, are unchecked.", "properties": {"threshold shift": {"bar": "missed, with differences between layers 0.32 V off, where 0.25 was allowed and predicting no change gives 0.44, and two of three measured positive shifts not reproduced", "least_change_taken_as_resolved": "0.75 V"}}}, "limits": "There is no silicon channel, gate metal or fixed charge, and the layer was put at the interface by hand. The potentials have no explicit long-range electrostatics. PET-MAD's energies favour large dipoles more than r²SCAN's do, so it probably exaggerates differences between layers. The slab's free faces can set its gap. The melt's height is fixed by an assumed volume for each oxide, which the added thickness mostly repeats.", "caution": "Some of these results are doubtful; see the notes after them.", "zero_of_the_shifts": "The blank only adds HfO₂ to HfO₂, which should shift nothing, yet its vacuum step lies 0.26 ± 0.05 V from that of the stack with no layer, for an unknown cause. So the zero of these shifts is unsure by about that much, and those from the blank were mostly more negative than the measured ones.", "cells": 127, "threshold_shift_V": {"mean": -0.408, "standard_error": 0.081}, "added_thickness_angstrom": {"mean": 3.567, "standard_error": 0.026}, "slab_gap_r2SCAN_plus_HSE06_opening_eV": {"mean": 4.054, "standard_error": 0.056}, "energy_per_cation_from_crystalline_oxide_eV": {"mean": -0.284, "standard_error": 0.037}, "single_cells_shifts_V": [-1.32, 0.45, -0.45, -3.46, -2.62, 0.18, -0.05, -0.74, -0.14, 0.2, -0.55, -1.15, -0.74, 0.19, 0.01, -0.3, -0.88, -0.43, 0.07, -0.56, -1.87, -2.08, -0.07, -2.2, 0.42, 1.6, -1.27, -1.32, -1.23, -1.09, 0.08, 0.16, -0.41, 0.85, 0.68, -0.34, -0.52, -0.49, -0.1, -0.23, -0.59, 0.35, -0.36, -1.21, -0.24, -0.15, -0.92, 0.13, 1.5, -0.37, -0.48, 0.23, 0.52, -0.19, -0.47, -0.85, -1.19, -1.35, 0.64, -0.09, -0.9, -0.44, 0.86, -0.44, -0.61, 0.3, 1.99, -1.32, 0.7, 0.33, -0.65, -0.38, 0.23, -1.56, -1.25, -1.34, -1.82, -1.13, -0.13, -1.49, -0.32, -0.73, 0.21, -0.31, -0.18, 0.69, -0.88, 0.71, -1.32, -1.72, -0.53, -1.21, 0.51, 1.34, 0.52, 0.15, -0.84, 0.68, -1.32, 0.17, -0.52, -0.96, -0.51, 0.34, -0.11, 0.74, 0.67, 1.02, 0.77, -1.06, -2.54, -0.63, -1.53, -1.41, 0.79, -1.06, -2.99, -0.33, -0.96, 0.04, -0.06, -0.85, 0.16, 0.48, -0.34, 0.25, -0.9], "report": "Means over 127 cells, each ± its standard error. Learned potentials melted, quenched and relaxed them, and r²SCAN relaxed their middles further.\nLeft out: 1 because the gap was under 0.2 eV.\nThreshold shift from the blank: −0.41 ± 0.08 V. Single cells scatter by 0.91 V, with quartiles of −0.96, −0.37 and +0.20 V.\nThat is a dipole of −0.15 ± 0.03 D for each added cation, counted positive where the hafnia's side is positive.\nFrom the stack with no layer, the shift would be −0.14 ± 0.08 V. The check against measurements didn't settle which zero is better.\nFormal ionic charges on the same atoms, with no electronic screening, would give +0.19 ± 0.39 V from the blank.\nIn 4 of the cells, HSE06 at fixed atoms moves the shift by −0.03 ± 0.03 V. That isn't included.\nNo measured shift was compared for Pr.\nNo measured shift was compared for W.\nPr: effective coordination number 5.6, with Pr–O bonds of 2.42 Å. Of its oxygens, 33% also bind Si and 43% Hf. Its depths have a standard deviation of 2.2 Å.\nW: effective coordination number 4.4, with W–O bonds of 1.82 Å. Of its oxygens, 15% also bind Si and 45% Hf. Its depths have a standard deviation of 1.5 Å.\nAgainst the stack with no layer, Si–O–Si bridges change by −0.1 ± 0.2 a cell, and oxygens on just one Si by +0.4 ± 0.4. Against the blank, whose HfO₂ itself opens about two bridges, they change by +1.9 ± 0.2 and −3.7 ± 0.4.\nThickness added to the stack with no layer: +3.57 ± 0.03 Å. The melt was held 3.54 Å taller, by an assumed 48.8 Å³ for each added cation with its oxygen, so this thickness mostly repeats an input.\nGap of the whole slab: 4.05 ± 0.06 eV, against 5.10 in the blank. It is r²SCAN's mean of 3.00 eV, plus the 1.05 eV that HSE06 adds in 4 of the cells.\nIn r²SCAN the highest filled state lies 95% on O, with 36% in the two unmelted outer layers. In r²SCAN the lowest empty state lies 53% on W, 40% on O, with 2% in the two unmelted outer layers. A state's shares are as our DFT code divides it among the atoms, and another division would give other shares.\nEnergy to take in a cation from Pr₂O₃ (space group 206, relaxed in r²SCAN in VASP) and WO₃ (space group 14, relaxed in r²SCAN in VASP): −0.28 ± 0.04 eV. It includes what the fast quench leaves in the glass.\nThe learned potential is poor for open 4f shells, so it melted La in place of Pr, and only the DFT relaxation tells the two apart. There Pr is trivalent, with its 4f electrons held in the core, so their levels are left out of the gap.\nr²SCAN's root mean square force on the melted atoms was 0.24 eV/Å before it relaxed them. The largest force left in a cell has a median of 0.10 eV/Å, and is at most 1.49.", "notes_on_the_results": {"known_limit": "Where our DFT code holds a lanthanide's 4f shell in the core, it uses pslibrary's PAW files with an added f projector. That projector was set by agreement with VASP, so a repeat in VASP isn't wholly independent. "}, "run_times": ["melt and quench of 2 cells with the learned potential PET-MAD, 64 runs (170 atoms): 2,576 to 5,684 s each on 4 vCPUs (AMD EPYC, Intel Xeon).", "r²SCAN relaxation in our DFT code, 128 runs (170 atoms): 158 to 1,750 s each on 16 vCPUs (AMD EPYC, Intel Xeon).", "HSE06 single point in our DFT code, 4 runs (170 atoms): 580 to 999 s each on 16 vCPUs (AMD EPYC, Intel Xeon)."]}